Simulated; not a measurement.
{"film": "amorphous In₂O₃", "defect": "one added H", "method": "Plane-wave PAW DFT in VASP 6.6.1, with the potentials In_d, Ga_d_GW, Zn, O and H, at 450 eV, in a periodic amorphous cell of about 72 metal atoms, made self-consistent at the one k-point (¼, ¼, ¼). Each run begins with a rough one in PBEsol, which in a charged cell gives a BRMIX warning, as it starts from neutral atoms. Every run is a single point at a structure that r²SCAN relaxed in our DFT code, in a cell that a learned potential had quenched. A defect's structure is a minimum from a search about one site. It needn't be the lowest there, nor its charge the stable one. The cell has one defect for about 100 O, and a uniform background cancels any charge. Its O are matched to the perfect film's by the least movement, which also names any vacant site, and a distance from the defect is from the nearest of that site and its H. The O K edge is the absorption of X-rays by one O's 1s electron, in the dipole approximation, as the mean of three polarisations. The cell is made self-consistent, without spin, with a whole 1s electron or half of one taken from that O and from the cell, in the meta-GGA r²SCAN or LAK. With that density held, the empty levels are found at four special k-points. A line's energy is its level, plus the cost in total energy of the whole hole in the same functional, plus one constant for each method, which puts crystalline ZnO's highest peak at 537.6 eV, the median of seven published spectra, which span 1.1 eV. Lines are Gaussians, 1 eV wide at half height, and there are no vibrations or excitations of a second electron. Everything is for 528 to 548 eV. The edge is where the cross-section first reaches 0.25 Mb, the mean energy is weighted by it, and a peak is a maximum that stands out by 3% of the highest. An initial-state shift is the depth of r²SCAN's 1s level with no hole, less the mean in the perfect cell. For that, the levels of the half of the atoms that lie furthest from the defect are aligned with the perfect cell's. The O is the hydroxyl's, or at a vacancy the one within 4 Å whose level the vacancy changes most, up or down. It's compared with the O at the same site of the perfect film. A film's spectrum would be the mean over all its O. The initial-state shifts aren't corrected for the charged defect's periodic images or background. In, Ga and Zn count as bonded to O within 2.65, 2.35 and 2.5 Å, and to H within 2.45, 2.2 and 2.25, and H to O within 1.3.", "film's_making": "The film is modelled by 7 cubic, periodic and stoichiometric cells of 180 atoms, with no surface and no hydrogen of their own. A learned potential cooled each from a melt, at 30 K/ps from 1,900 to 700 K, at no pressure. Most compositions were cooled more slowly, but those like this one then tend to crystallise. 5 more of this film's cells were dropped for beginning to crystallise. r²SCAN relaxed the cells to zero pressure, though a cube keeps a shear stress of about 1 GPa, and aged them: it put a vacancy (neutral, and +2) or a proton at each O, or a hydride beside each metal atom, relaxed, undid that and relaxed again, and kept any form that was over 0.04 eV lower with no O–O or metal–metal bond. A wider search can still find lower ones. A sputtered or ALD film isn't made so, and its structure may differ.", "known_errors": "At three sites in r²SCAN with a whole hole, a 3×3×3 mesh in place of the four k-points changed the cross-section by 1% on average, and moved the edge and peaks by at most 0.1 eV, though a faint peak can come or go. No larger cell was tried, and no second code has repeated a spectrum.", "lab_check": "Six measured peaks of crystalline β-Ga₂O₃, In₂O₃ and Mg(OH)₂ were compared with our nearest ones. On the scale that we had fixed beforehand, from the highest peaks of ZnO and MgO, r²SCAN's with a whole hole were 1.0 eV off on average, or 30% of the peaks' spacing, which misses our bar of 15%. That matched different peaks of MgO, so after seeing the spectra we set the scale here on ZnO alone. On it the miss is 0.5 eV (15%) with a whole hole in either functional, which is no fresh test. Half a hole does as well on the oxides, but gives no separate first peak in the hydroxide. The heights weren't checked, and we found no measured spectrum of a film like these or of a defect.", "series": "O K edges: added H atoms in amorphous In₂O₃", "cell": {"name": "cell 7, site 78", "atoms_with_no_defect": "In72 O108", "side_Å": 13.59, "film's_density_g/cm³": 6.77}, "charge": "+1", "hydrogen_is": "a hydroxyl", "atoms_within_4_Å_of_the_defect_or_described_below,_by_their_numbers_in_this_cell,_xyz_in_Å": "H 180: 0.00 0.00 0.00; O 127: -0.26 -0.77 0.55; O 78: -0.24 1.46 -0.91; In 44: -1.20 0.05 -2.25; In 53: 0.72 -2.51 -0.10; In 68: 1.10 2.28 0.70; O 154: -0.58 1.75 1.89; In 21: -2.16 1.50 0.54; O 74: 0.13 -1.73 -2.07; In 39: -0.54 -0.30 2.75; O 109: 2.72 0.82 0.83; O 177: -2.53 -0.37 1.75; O 120: -3.04 0.65 -1.17; In 52: -2.49 -2.21 0.78; O 179: 2.01 -2.31 1.59; In 3: 0.96 2.55 -2.44; O 158: 1.38 0.22 3.43; O 110: -0.88 -3.59 0.69; O 97: -0.11 1.13 -3.73; O 123: -0.46 -2.26 3.22; In 40: 3.00 -0.68 2.50; O 160: 2.12 3.23 -0.93", "O": "atom 127", "is": "a hydroxyl's O", "neighbours_(and_how_many_O_each_metal_has)": "In at 2.10 Å (5 O), In at 2.27 Å (6 O); H at 0.981 Å", "from_the_defect_Å": 0.98, "in_the_perfect_film": "In at 2.11 Å (5 O), In at 2.15 Å (5 O), In at 2.19 Å (6 O)", "moved_from_there_Å": 0.82, "initial-state_shift_in_r²SCAN_eV": 0.56, "of_which_the_change_from_the_perfect_film_eV": 0.92, "absorption_in_the_perfect_film": {"cross-section_in_Mb_at_every_0.5_eV_from_528_eV": {"r²SCAN, whole hole": "0.00 0.00 0.00 0.01 0.04 0.11 0.23 0.44 0.71 0.98 1.02 0.82 0.57 0.43 0.41 0.44 0.50 0.66 0.75 0.72 0.67 0.64 0.63 0.59 0.58 0.57 0.50 0.41 0.37 0.36 0.34 0.31 0.32 0.34 0.38 0.39 0.39 0.41 0.42 0.44 0.43", "r²SCAN, half a hole": "0.00 0.00 0.01 0.04 0.09 0.17 0.31 0.49 0.73 1.02 1.15 0.96 0.65 0.49 0.49 0.53 0.64 0.77 0.84 0.83 0.79 0.77 0.72 0.72 0.78 0.75 0.61 0.50 0.47 0.44 0.39 0.36 0.37 0.41 0.43 0.44 0.44 0.44 0.47 0.48 0.48", "LAK, whole hole": "0.00 0.00 0.00 0.01 0.05 0.12 0.24 0.45 0.71 0.96 0.98 0.80 0.57 0.43 0.39 0.42 0.48 0.64 0.72 0.68 0.63 0.61 0.59 0.56 0.55 0.55 0.50 0.42 0.38 0.37 0.34 0.32 0.32 0.34 0.37 0.38 0.38 0.39 0.41 0.42 0.42"}, "peaks_in_eV_(and_Mb)": {"r²SCAN, whole hole": "532.8 (1.04), 537.0 (0.75)", "r²SCAN, half a hole": "532.9 (1.15), 537.1 (0.84), 540.1 (0.78)", "LAK, whole hole": "532.8 (1.01), 537.0 (0.72)"}, "edge_eV": {"r²SCAN, whole hole": 531.07, "r²SCAN, half a hole": 530.82, "LAK, whole hole": 531.03}, "mean_energy_eV": {"r²SCAN, whole hole": 538.39, "r²SCAN, half a hole": 538.38, "LAK, whole hole": 538.38}}, "absorption_with_the_defect": {"cross-section_in_Mb_at_every_0.5_eV_from_528_eV": {"r²SCAN, whole hole": "0.00 0.00 0.00 0.00 0.00 0.00 0.01 0.03 0.08 0.17 0.33 0.47 0.56 0.61 0.59 0.57 0.67 0.78 0.85 0.94 1.02 1.07 1.08 1.00 0.83 0.70 0.64 0.61 0.65 0.70 0.62 0.53 0.46 0.37 0.31 0.30 0.33 0.36 0.37 0.35 0.34", "r²SCAN, half a hole": "0.00 0.00 0.00 0.00 0.00 0.01 0.02 0.06 0.13 0.24 0.35 0.45 0.56 0.58 0.48 0.45 0.49 0.55 0.64 0.74 0.85 0.95 1.10 1.15 1.05 0.94 0.84 0.85 1.01 1.06 0.95 0.78 0.60 0.46 0.40 0.40 0.42 0.43 0.43 0.41 0.37", "LAK, whole hole": "0.00 0.00 0.00 0.00 0.00 0.00 0.01 0.03 0.07 0.15 0.30 0.45 0.55 0.61 0.61 0.60 0.68 0.78 0.83 0.89 0.97 1.04 1.04 0.97 0.82 0.70 0.64 0.61 0.62 0.69 0.64 0.54 0.46 0.38 0.31 0.30 0.32 0.36 0.37 0.35 0.33"}, "peaks_in_eV_(and_Mb)": {"r²SCAN, whole hole": "534.6 (0.61), 538.8 (1.08), 542.4 (0.70), 546.7 (0.37)", "r²SCAN, half a hole": "534.3 (0.59), 539.4 (1.16), 542.3 (1.06), 546.5 (0.43)", "LAK, whole hole": "538.7 (1.05), 542.6 (0.69), 546.8 (0.37)"}, "edge_eV": {"r²SCAN, whole hole": 532.76, "r²SCAN, half a hole": 532.55, "LAK, whole hole": 532.85}, "mean_energy_eV": {"r²SCAN, whole hole": 539.53, "r²SCAN, half a hole": 540.11, "LAK, whole hole": 539.57}}, "change_from_the_perfect_film_eV": {"edge": {"r²SCAN, whole hole": 1.7, "r²SCAN, half a hole": 1.74, "LAK, whole hole": 1.82}, "mean energy": {"r²SCAN, whole hole": 1.14, "r²SCAN, half a hole": 1.72, "LAK, whole hole": 1.19}}, "run_times": ["r²SCAN ground state, with core levels and field gradients, in VASP, 2 runs (180 to 181 atoms): 506 to 652 s each on 16 vCPUs (AMD EPYC, Intel Xeon).", "r²SCAN single point with a core hole, and its absorption at that density, in VASP, 2 runs (180 to 181 atoms): 1,874 to 2,175 s each on 16 vCPUs (Intel Xeon).", "r²SCAN single point with half a core hole, and its absorption at that density, in VASP, 2 runs (180 to 181 atoms): 1,826 to 2,178 s each on 16 vCPUs (Intel Xeon).", "LAK single point with a core hole, and its absorption at that density, in VASP, 2 runs (180 to 181 atoms): 2,303 to 2,659 s each on 16 vCPUs (AMD EPYC).", "LAK ground state, with core levels and field gradients, in VASP, 2 runs (180 to 181 atoms): 981 to 1,162 s each on 16 vCPUs (AMD EPYC)."]}